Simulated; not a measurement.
{"formula": "Fe2O3", "space_group": "Ia-3", "property": "band gap", "method": {"name": "HSE06, without phonons or spin–orbit coupling", "program": "dft", "known_error": "In our tests on 44 magnetic insulators of 3d metals, HSE06 missed the measured gap, mostly an edge of absorption, by 0.7 eV on average, and was usually too wide."}, "notes": ["Whether the gap is direct is judged in the zone of the magnetic cell, which is twice as large as the crystal's primitive cell and folds its bands.", "Excitations within a partly filled d shell can absorb light far below this gap.", "The remaining notes are on the crystal's structure and ground state.", "A real form can lie above another if it is made at high pressure or temperature. DFT can also misrank two forms, as r²SCAN puts rutile above anatase, and hcp Co above bcc.", "r²SCAN+U can choose the wrong magnetic order, or give one to a crystal that really has none."], "caution": "The crystal's structure or ground state is in some doubt; see the notes after the results.", "structure": {"cell": {"a": 9.422}, "sites": [["Fe", "8a", 0, 0, 0], ["Fe", "24d", 0.284, 0, 0.25], ["O", "48e", 0.0944, 0.1424, 0.6314]], "relaxed_in": "r²SCAN+U (U = 2.5 eV on Fe)", "starting_structure": "a calculated one from the Materials Project"}, "values": {"band_gap_eV": 3.09, "gap_type": "direct", "least_direct_gap_eV": 3.09, "sizes_of_the_largest_moments_within_atomic_spheres_μB": {"Fe": 4.02}}, "measured": ["Measured: band gap 1.9 eV (β).", "Measured: ordered moment 4.02 μB (for Fe, 10 K, neutron powder diffraction).", "Measured: ordered moment 3.65 μB (for Fe, 10 K, neutron powder diffraction).", "Measured on Fe2O3 (corundum, R-3c): smallest direct gap 2.58 eV (photoelectrochemical spectral response)."], "ground_state": {"method": "r²SCAN+U", "program": "dft", "energy_above_hull_meV_per_atom": 39, "band_gap_eV": 2.12, "magnetic_order": "antiferromagnetic"}, "notes_on_the_results": {"notes": ["The remaining notes are on the crystal's structure and ground state.", "The crystal lies 39 meV per atom above another structure of this formula, a measured one (COD 2101167) in space group R-3c.", "In its magnetic order, a distortion strains the crystal by up to 0.6% and shifts atoms by up to 0.04 Å, which is averaged out in the structure that is given."]}, "run_times": {"this_property": ["HSE06 single point with band energies (80 atoms, 4 k-points, bands at 3 k-points, spin-polarised): 3.4 min on 32 vCPUs (AMD EPYC)."]}}